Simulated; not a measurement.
{"formula": "TlMnCl3", "space_group": "Pm-3m", "property": "the elastic constants, and the bulk, shear and Young's moduli", "method": {"name": "small strains, starting from the crystal as relaxed in LAK", "program": "VASP 6.6.1", "run_in": "LAK", "as_run": ["VASP strained the relaxed crystal, in LAK."], "in_general": "The cell is strained slightly along each independent direction, its atoms are relaxed, and the elastic constants are read from the stresses, in the ground state's own method and magnetic order. The moduli are Hill's means for a dense polycrystal at 0 K. They say how a perfect crystal gives at first, and nothing of when it yields or breaks. Our DFT code, VASP or ABINIT gives the forces and stresses, and our own scripts fit the constants to them. Outside our DFT code they also relax the atoms, and they correct VASP's stress for its cutoff."}, "notes": ["VASP strained the relaxed crystal, in LAK."], "structure": {"cell": {"a": 5.057}, "sites": [["Tl", "1a", 0, 0, 0], ["Mn", "1b", 0.5, 0.5, 0.5], ["Cl", "3c", 0, 0.5, 0.5]], "relaxed_in": "LAK", "starting_structure": "a calculated one from the Materials Project"}, "values": {"bulk_modulus_in_GPa": 41, "shear_modulus_in_GPa": 19, "Young's_modulus_in_GPa": 49}, "notes_on_the_results": {"notes": ["Elastic constants in GPa (atoms relaxed under strains of about 1%): C₁₁ = 67.6, C₁₂ = 27.7, C₄₄ = 17.9.", "A polycrystal, by Hill's mean: bulk modulus 41.0 GPa, shear modulus 18.7 GPa, Young's modulus 48.6 GPa, Poisson's ratio 0.30."]}, "run_times": {"this_calculation": ["The learned potential PET-OMat, finite-difference Hessian to precondition DFT's relaxation, 3 runs (10 atoms): 1 s each on 4 vCPUs (AMD EPYC), summing to 3 s.", "VASP, LAK relaxation in a fixed cell for the elastic constants, 3 runs (10 atoms, 4×4×4 k-mesh, spin-polarised, 1 step): 2.5 to 5.8 min each on 16 vCPUs, summing to 12 min.", "Together these used 3.3 vCPU-hours."]}}